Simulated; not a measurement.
{"film": "amorphous In–Ga–Zn oxide (In:Ga:Zn = 1:3:2)", "defect": "two H in an oxygen vacancy", "series": "Pairs of H in oxygen vacancies in amorphous In–Ga–Zn oxide (In:Ga:Zn = 1:3:2), from site to site", "method": "Plane-wave PAW DFT in our DFT code, at the one k-point (¼, ¼, ¼) and at the film's own fixed lattice. r²SCAN found the structures, with the middle of a smooth cutoff at 330 eV in the searches and then at 540 eV. HSE06, DD-PBE0 and HISS are single points at those structures, at 510 eV. DD-PBE0 has 1/ε∞ = 0.294 of exact exchange, by the film's calculated ε∞, and HISS is a double range-separated hybrid. An even number of electrons was relaxed without spin, and then tested for a lower magnetic state in r²SCAN, but in the hybrids only at saddles with a narrow gap. \"HSE06, relaxed\" is no single point, but has each structure converged again in HSE06. At each charge DFT relaxed starting structures about the site, and for a full shell that stayed there a learned potential proposed more. The lowest form at the site was taken, which needn't be the lowest in the cell. Where hops were searched, it then settled, step by step, into any lower minimum that it reaches with its electrons kept, either over less than 0.2 eV or, if that minimum is no hop away, by a way no higher than its lowest hop. Values are for the settled form unless they say otherwise. At charge 0 only forms with both H on metals were searched, and others may lie lower. At +2, which was searched less widely, the pair is H₂, or one H on metal with a hydroxyl near it. A formation energy has the Fermi level at the conduction edge, counts O from ½O₂ and H from ½H₂ at rest, and has Kumagai and Oba's correction for a charge's images. A level (q/q′) is the Fermi level at which those charges tie. Levels are counted from the same method's conduction edge in the perfect cell, with its atoms at rest, so a negative one is in the gap and a positive one in the band. That edge is at Γ, from a 2×2×2 mesh. Electrons that spread over more than a quarter of the atoms are the band's, and give no value. Atoms' shares and charges, lengths and harmonic wavenumbers are r²SCAN's. A free energy adds the ideal gas and three modes for each atom that comes or goes, and no other change in the film's vibrations or edges. To see whether the glass itself had relaxed, each full shell's form was undone, with any missing O put back in the best of up to 25 holes. A form one hop away wasn't, and may include such a gain. It's the end of one of the lowest few hops, and others may end lower. In, Ga and Zn count as bonded to O within 2.65, 2.35 and 2.5 Å, and to H within 2.45, 2.2 and 2.25. A bond to O is broken or made if it passes that by 0.15 Å on both sides. Coordinates are in Å from the O, the vacant site, the H or the middle of two H.", "film's_making": "The film is modelled by 8 cubic, periodic and stoichiometric cells of 168 atoms, with no surface and no hydrogen of their own. A learned potential cooled each from a melt, at 10 K/ps from 1,900 to 700 K, at no pressure. r²SCAN relaxed the cells to zero pressure, though a cube keeps a shear stress of about 1 GPa, and aged them: it put a vacancy (neutral, and +2) or a proton at each O, or a hydride beside each metal atom, relaxed, undid that and relaxed again, and kept any form that was over 0.04 eV lower with no O–O or metal–metal bond. A wider search can still find lower ones. A sputtered or ALD film isn't made so, and its structure may differ.", "known_errors": "At 34 sites r²SCAN's search was repeated with twice the effort and another seed. Of their 60 forms, 49 kept their energy within 0.05 eV. Seven came out lower, by up to 0.4 eV (about 30% of r²SCAN's gap), and four higher, by up to 0.75. Forms in five compositions were relaxed again in cells eight times as large, in r²SCAN at the lower cutoff and with no new search. Some bare vacancies then gave their electrons to the band, and fell by 0.4 to 1.5 eV (30% of r²SCAN's gap or more), so the small cell can hold forms that a film wouldn't. They were all three neutral ones whose filled level lay within 0.3 eV of the conduction edge, three of 13 from there to 0.7, and seven of nine at +1 within 0.6, but none of 13 deeper forms. With electrons kept at the defect, 39 levels moved by 0.05 eV (root mean square; 4% of that gap), and 81 formation energies by 0.06, but 20 others, in which more than five atoms move over 0.5 Å, by 0.18 (15%). At the same structures, 16 r²SCAN levels differed in VASP by 0.04 eV, and 40 formation energies by 0.07 (root mean squares; 3 and 5% of the gap). From each method's conduction edge, 29 levels lay on average 0.57 eV higher in r²SCAN than in the RPA with G₀W₀'s edge, and 0.40 higher in HSE06 (19 and 14% of G₀W₀'s gap). DD-PBE0's and HISS's differed from the RPA's by 2 and 5% of it (root mean squares), though their gaps are 17% wider.", "lab_check": "We found no measured thermodynamic level or formation energy of this defect in an amorphous film, so those and their trends with composition are unchecked. HSE06's gap of amorphous InGaZnO₄ is 21% under measured ones, and DD-PBE0's and HISS's are 8 to 9% over.", "cell": {"atoms": "In12 Ga36 Zn24 O96", "side_Å": 12.89, "film's_density_g/cm³": 5.48}, "site": "cell 5, site 78 (InGaZn2), an O that was chosen at random, apart from its cell's others", "that_O_in_the_perfect_film": {"its_metals_(and_how_many_O_each_has)": "Ga at 1.79 Å (4 O), Zn at 1.94 Å (4 O), Zn at 2.10 Å (5 O), In at 2.41 Å (6 O)", "Bader_charge_e": -1.31, "electron's_potential_energy_over_the_mean_at_O_eV": 0.16, "atoms_within_3.5_Å_xyz": "O 0.00 0.00 0.00; Ga -0.63 1.57 0.60; Zn -1.12 -1.28 -0.94; Zn 1.13 -1.41 1.05; In 2.11 0.89 -0.75; O 0.61 2.45 -0.55; O -0.05 -2.63 -0.02; O 2.49 0.11 1.18; O 0.00 1.91 2.32; O 2.47 -1.07 -1.46; O 0.38 -1.05 2.98; O -0.43 -1.59 -2.73; O -1.94 2.51 -0.36; O -2.98 -1.03 -0.52"}, "cell's_gap_eV": {"r²SCAN": 1.63, "HSE06": 2.81, "DD-PBE0": 3.96, "HISS": 3.77, "HSE06, relaxed": 2.85}, "calculated_static_permittivity_in_the_correction": 11.3, "charges": [{"charge": "+2", "starting_structures": "31, of which 2 went to another place or bonding", "hydrogen_is": "one H on metal and a hydroxyl", "hydrogen": [{"nearest_O_Å": 2.519, "its_metals": "Ga at 1.56 Å (3 O), Zn at 1.93 Å (3 O)", "other_H_Å": 4.765, "Bader_charge_e": -0.42}, {"nearest_O_Å": 0.971, "next_O_Å": 2.37, "between_those_O_Å": 3.17, "nearest_O's_metals": "Ga at 1.94 Å (5 O), Ga at 2.00 Å (5 O)", "other_H_Å": 4.765, "Bader_charge_e": 0.59}], "from_the_chosen_site_Å": 2.09, "film's_change": {"furthest_move": "O by 0.76 Å", "move_over_0.5_Å": "1 O", "bonds_broken": "1 Ga–O"}, "atoms_within_3.5_Å_xyz": "O 0.77 1.17 -1.51; O 1.31 1.24 1.21; Ga -0.04 2.21 -0.01; H -0.07 -1.01 2.16; H 0.07 1.01 -2.16; O -1.26 1.55 1.40; Ga 0.01 0.54 2.39; Zn -0.64 -2.29 0.85; O 0.12 -2.44 -0.91; O -2.82 -0.04 -0.99; In 3.15 -0.06 1.02; O -2.45 -1.91 1.26; Zn -3.22 0.97 0.59", "H's_wavenumbers_cm⁻¹": [3663, 1938, 1080, 716, 594, 514], "formation_energy_eV": {"r²SCAN": 2.62, "HSE06": 2.96, "DD-PBE0": 3.96, "HISS": 3.93, "HSE06, relaxed": 3.01}, "of_which_the_images'_correction_in_r²SCAN_eV": 0.47, "to_add_for_a_free_energy_eV": {"for its O, against 0.2 bar of O₂": {"100 °C": -0.39}, "for its H, against 0.05 bar of H₂": {"100 °C": 0.75}, "note": "Those two gases can't be in equilibrium together. In H₂, water sets a far lower potential for O, which wasn't calculated."}}, {"charge": "+1", "starting_structures": "2, of which 1 gave electrons to the conduction band", "hydrogen_is": "two H on metals", "hydrogen": [{"nearest_O_Å": 2.507, "its_metals": "Ga at 1.56 Å (3 O), Zn at 1.92 Å (3 O)", "other_H_Å": 2.546, "Bader_charge_e": -0.42}, {"nearest_O_Å": 2.08, "its_metals": "Zn at 1.80 Å (3 O)", "other_H_Å": 2.546, "Bader_charge_e": -0.06}], "from_the_chosen_site_Å": 1.08, "film's_change": {"furthest_move": "In by 0.37 Å"}, "formation_energy_eV": {"r²SCAN": 5.05, "HSE06": 5.37, "DD-PBE0": 5.91, "HISS": 6.03, "HSE06, relaxed": 5.39}, "of_which_the_images'_correction_in_r²SCAN_eV": 0.12}, {"charge": "0", "starting_structures": "35", "hydrogen_is": "two H on metals", "hydrogen": [{"nearest_O_Å": 2.508, "its_metals": "Ga at 1.54 Å (3 O), Zn at 2.07 Å (3 O)", "other_H_Å": 2.461, "Bader_charge_e": -0.4}, {"nearest_O_Å": 2.425, "its_metals": "Zn at 1.69 Å (3 O), In at 2.03 Å (5 O)", "other_H_Å": 2.461, "Bader_charge_e": -0.48}], "from_the_chosen_site_Å": 0.45, "film's_change": {"furthest_move": "Zn by 0.36 Å"}, "atoms_within_3.5_Å_xyz": "H -0.55 -0.08 1.10; H 0.55 0.08 -1.10; Zn -0.61 -1.09 -0.70; Ga -0.43 1.46 1.05; O 0.86 2.25 -0.07; O 0.29 -2.48 0.35; In 2.38 0.76 -0.57; Zn 1.59 -1.61 1.52; O -2.55 -1.08 -0.22; O -1.66 2.45 0.00; O 2.63 0.07 1.44; O -0.15 -1.99 -2.42; O 0.29 1.88 2.73; O 2.85 -1.22 -1.19", "H's_wavenumbers_cm⁻¹": [1988, 1450, 954, 725, 687, 623], "formation_energy_eV": {"r²SCAN": 3.64, "HSE06": 3.52, "DD-PBE0": 3.54, "HISS": 3.71, "HSE06, relaxed": 3.52}, "a_lower_form_one_hop_away": {"hop": "from two H on metals to H₂", "barrier_in_r²SCAN_eV": 1.4, "formation_energy_eV": {"r²SCAN": 3.13, "HSE06": 3.05, "DD-PBE0": 3.12, "HISS": 3.38, "HSE06, relaxed": 3.05}}, "to_add_for_a_free_energy_eV": {"for its O, against 0.2 bar of O₂": {"100 °C": -0.39}, "for its H, against 0.05 bar of H₂": {"100 °C": 0.63, "250 °C": 0.87}, "note": "Those two gases can't be in equilibrium together. In H₂, water sets a far lower potential for O, which wasn't calculated."}}], "level_(+2/0)_from_the_conduction_edge_eV": {"r²SCAN": 0.51, "HSE06": 0.28, "DD-PBE0": -0.21, "HISS": -0.11, "HSE06, relaxed": 0.26}, "that_level_with_the_lower_forms_one_hop_away_eV": {"r²SCAN": 0.26, "HSE06": 0.05, "DD-PBE0": -0.42, "HISS": -0.27, "HSE06, relaxed": 0.02}, "stable_charge_at_the_conduction_edge,_before_any_hop": {"r²SCAN": "+2", "HSE06": "+2", "DD-PBE0": "0", "HISS": "0", "HSE06, relaxed": "+2"}, "those_methods_agree_on_it": false, "formation_energy_of_this_site's_vacancy_with_no_H,_before_any_settling_elsewhere,_by_charge_eV": {"+2": {"r²SCAN": 4.02, "HSE06": 4.44, "DD-PBE0": 5.49, "HISS": 5.55, "HSE06, relaxed": 4.5}, "0": {"r²SCAN": 2.99, "HSE06": 2.81, "DD-PBE0": 2.91, "HISS": 3.22, "HSE06, relaxed": 2.81}}, "energy_of_filling_it_from_H₂,_for_each_H,_with_electrons_at_the_conduction_edge_eV": {"from charge 0 to 0": {"r²SCAN": 0.32, "HSE06": 0.36, "DD-PBE0": 0.32, "HISS": 0.25, "HSE06, relaxed": 0.36}, "from charge +2 to 0": {"r²SCAN": -0.19, "HSE06": -0.46, "DD-PBE0": -0.97, "HISS": -0.92, "HSE06, relaxed": -0.49}}, "note_on_the_runs": "A run of rough relaxations has up to four, with the time of all and the steps of the longest.", "run_times": ["rough r²SCAN relaxations of a search, in our DFT code, 22 runs (168 to 169 atoms): 58 to 596 s each on 8 vCPUs (AMD EPYC).", "relaxations with a learned potential, and not DFT, 2 runs (169 atoms): 4 to 6 s each on one shared H100.", "r²SCAN relaxation and single point, in our DFT code, 4 runs (168 to 169 atoms): 201 to 278 s each on 8 vCPUs (AMD EPYC).", "single points in HSE06, DD-PBE0, HISS, with the search for lower states, in our DFT code, 4 runs (168 to 169 atoms): 37 to 78 s each on one H200.", "HSE06 relaxation and single point, in our DFT code, 4 runs (168 to 169 atoms): 23 to 39 s each on one H200.", "r²SCAN force constants by finite differences, in our DFT code, 3 runs (168 to 169 atoms): 217 to 626 s each on 8 vCPUs (AMD EPYC).", "the molecule O₂ in each method, in our DFT code (2 atoms): 68 s on one H200.", "the molecule H₂ in each method, in our DFT code (2 atoms): 68 s on one H200.", "single points in r²SCAN, HSE06, DD-PBE0, HISS, with the search for lower states, in our DFT code (168 atoms): 118 s on one H200.", "single points in HSE06, with the search for lower states, in our DFT code (168 atoms): 45 s on one H100."]}